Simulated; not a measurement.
{"formula": "Ba2SiO4", "space_group": "Pnma", "property": "barrier to an ion's migration", "of": {"ion": "Ba", "charge": 2, "mechanism": "vacancy", "path": "the easiest"}, "method": {"name": "HSE06 in a supercell, on paths from nudged elastic bands in the learned potential PET-MAD", "program": "The DFT code, with UPET 0.3.1 and ASE 3.30 for the paths", "known_error": "In our tests on 21 barriers of charged defects in insulators, nearly all of them vacancies, HSE06 missed the measured one by 0.16 eV on average and was too low in 17, where r²SCAN missed by 0.13 eV."}, "notes": ["The barrier is the least energy, above the lowest form of one isolated vacancy, at which the hops that were found join into an endless path. The energy to make the vacancy, its binding to other defects, and zero-point motion are left out.", "The supercell has 56 atoms and repeats every 9.5 Å, with the crystal's lattice held. The vacancy is made by removing Ba²⁺, against a uniform background charge, so no polaron goes with it. The lattice is r²SCAN's, and HSE06's own could give another barrier. The potential has no notion of charge, so its own energies may be those of another charge.", "The potential's own figures and the size corrections come from structures that the learned potential PET-MAD relaxed and DFT didn't. The potential was trained on r²SCAN, and has no notion of charge.", "Each energy has its own size correction, for the strain between the defect and its periodic copies, which the potential finds in a cell of 224 atoms. By a sum over point charges, the charge's interaction with its copies makes the barrier too high by about 0.8 eV divided by the static permittivity, which wasn't calculated.", "HSE06 samples the supercell's whole zone with one special k-point.", "An element's sites are numbered in the order in which the structure lists them.", "The search follows a limited number of forms and hops, and can miss a lower path.", "Fixed settings of the search for hops, unless a run says otherwise: BFGS relaxes the defect's forms to 0.015 eV/Å or for 150 steps, whichever comes first. Each hop is first relaxed halfway along, in up to 5 of the roomiest ways past the atoms in between. Only hops that may bear on a barrier, and a few more, get a band, by one of those ways. Another way gets one only if its middle lies below that band's top, so a lower way can be missed. A band starts with 5 to 9 images between its ends, and has springs of 1 eV/Å² and the improved tangent. FIRE moves it to 0.3 eV/Å or for 25 steps, and then, with its top image climbing and looser limits for the others, to 0.04 eV/Å or for 80 steps. A band that passes a resting place is split there. A top image that hasn't settled is then moved on its own, by BFGS. A hop is given up if its ends relax to other places, if over 0.12 eV/Å is left on its top image, or if an atom jumps over 2.2 Å between images. In a larger cell BFGS relaxes each form and saddle to 0.01 eV/Å or for 110 steps, with a saddle kept from moving along its band. Any band still running 120 minutes into the search is stopped, and so is any relaxation at 180 minutes.", "Fixed settings of DFT's correction of a hop: it takes up to 10 quasi-Newton steps, which start from the potential's force constants and move no atom over 0.2 Å. They end once the next is predicted to change the energy by under 0.02 eV, or 0.06 after the last that is allowed, and that change is added. A saddle whose first forces reach 0.15 eV/Å (rms) is also tested by a step off it, if any step is left. HSE06 takes its own such steps after the semilocal functional's, from that one's geometry and force constants wherever it has settled the cell.", "The remaining notes are on the crystal's structure and ground state.", "The gap in r²SCAN is typically 20 to 30% too narrow, by our tests."], "structure": {"cell": {"a": 7.521, "b": 5.802, "c": 10.257}, "sites": [["Ba", "4c", 0.0086, 0.25, 0.1943], ["Ba", "4c", 0.3389, 0.25, 0.9155], ["Si", "4c", 0.272, 0.25, 0.5794], ["O", "4c", 0.1941, 0.25, 0.4291], ["O", "4c", 0.4885, 0.25, 0.584], ["O", "8d", 0.1929, 0.0189, 0.6498]], "relaxed_in": "r²SCAN", "starting_structure": "a calculated one from the Materials Project"}, "values": {"barrier_eV": 1.55, "path_crosses_the_crystal": "in the bc plane", "hops_calculated_in_DFT": [{"between": "Ba2 and Ba1", "length_Å": 3.86, "saddle_above_the_lowest_form_eV": 1.55}, {"between": "Ba2 and Ba1", "length_Å": 4.06, "saddle_above_the_lowest_form_eV": 1.7}], "neighbours_of_the_moving_ion": {"at_the_limiting_saddle": "4 O at 2.47 to 2.69 Å and 3 Si at 3.18 to 3.63 Å", "nearest_other_atom_there": "O at 3.42 Å", "nearest_O_there_had_they_not_moved": "1.95 to 2.68 Å", "nearest_O_when_it_is_on_its_lattice_site": "9 at 2.68 to 3.11 Å"}, "size_correction_in_the_barrier_eV": 0.03, "by_the_learned_potential_alone": {"barrier_eV": 1.53, "energies_along_the_limiting_hop_without_size_correction_eV": [0.0, 0.14, 0.55, 1.2, 1.5, 1.32, 1.07, 0.84, 0.73], "limiting_hop_bows_by_Å": 0.2}}, "ground_state": {"method": "r²SCAN", "program": "dft", "energy_above_hull_meV_per_atom": 0, "magnetic_order": "none"}, "notes_on_the_results": {"notes": ["As the potential relaxes it, without DFT, the vacancy is lowest at Ba2. It is 0.68 eV higher at Ba1.", "The path that was followed crosses the crystal along b. With other hops, which only the potential followed here and puts no higher than the limiting one, a path crosses the crystal in the bc plane.", "For comparison, r²SCAN by the DFT code puts the limiting saddle 1.64 eV above the same form of the vacancy, with the same correction for the cell's size, where HSE06 has 1.55.", "On the vacancy as r²SCAN had relaxed it, HSE06 found forces of 0.07 eV/Å (rms), for which the change from relaxing, under 0.02 eV, was only estimated. On the saddle as r²SCAN had relaxed it, HSE06 found forces of 0.08 eV/Å (rms), and took 1 step, which moved atoms by up to 0.04 Å.", "Of 8 candidate hops, the potential has a finished band for 4. With no correction for the cell's size, it has the limiting hop's top at 1.50 eV. The lowest hops that this calculation left to the potential are one from Ba2 to Ba1, of 3.79 Å in the ac plane, with its top at 1.31 eV; one from Ba2 to Ba2, of 4.16 Å, at 2.20 eV. Those with no finished band include one from Ba2 to Ba1, of 4.20 Å along ⟨102⟩, whose roughly relaxed middle lies at 3.00 eV.", "HSE06's barrier was sought only for the easiest path. In the semilocal functional, the easiest path takes 1.64 eV, and joining hops into one network in all three directions takes 1.90 eV, by a calculation that rests partly on structures which only the potential relaxed.", "In the supercell the potential has 1.50 eV for the saddle that limits its own easiest path, and on the same structures, with no atom moved, a second potential, PET-OMat, has 1.55 eV."]}, "run_times": {"this_property": ["HSE06 single point, 6 runs: from 15 s (28 atoms, 8 k-points) to 46 s (55 atoms, 1 k-point, charged cell) on 16 vCPUs (AMD EPYC), summing to 2.7 min.", "r²SCAN single point, 7 runs: from 8 s (28 atoms, 8 k-points) to 17 s (55 atoms, 1 k-point, charged cell) on 4 vCPUs (AMD EPYC), summing to 97 s.", "The learned potential PET-MAD, relaxations and nudged elastic bands for a vacancy's hops, then single points of the smaller cell in PET-OMat (55 atoms, at least 4 paths, minima and saddles relaxed again with 223 atoms): 3.8 min on 16 vCPUs (AMD EPYC).", "The learned potential PET-MAD, finite-difference Hessian to precondition DFT's steps, 3 runs (55 atoms): 60 to 62 s each on 4 vCPUs (AMD EPYC), summing to 3.0 min.", "Together these used 2.0 vCPU-hours."]}}